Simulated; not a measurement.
{"formula": "RhAs4", "space_group": "P2_1/c", "property": "plasma frequency and Fermi velocity", "method": {"name": "r²SCAN", "program": "The DFT code and BoltzTraP2 26.3.1", "known_error": "In our tests on 28 metals, its plasma frequencies missed the measured ones by 13% in the median and were mostly too high, most of all in the magnets Fe and FeSn, at 1.7 and 2.6 times the measured."}, "notes": ["BoltzTraP2 interpolated the bands from 320 irreducible k-points. The sums over the Fermi surface are at 300 K, without spin–orbit coupling. The plasma frequency is Drude's, unscreened. All electrons are taken to have one mean free path λ, which isn't calculated. Correlations that make electrons heavier are left out."], "values": {"plasma_frequency_eV": 3.51, "rms_fermi_velocity_1e5_m_per_s": 6.88, "resistivity_times_mean_free_path_1e-16_ohm_m2": 29.2, "lowest_plasma_frequency_eV": 1.63, "highest_plasma_frequency_eV": 4.2, "resistivity_times_mean_free_path_along_best_axis_1e-16_ohm_m2": 20.9, "resistivity_times_mean_free_path_along_worst_axis_1e-16_ohm_m2": 92.0}, "structure": {"cell": {"a": 5.185, "b": 5.152, "c": 7.28, "beta": 101.13}, "sites": [["Rh", "2a", 0, 0, 0], ["As", "4e", 0.2093, 0.1843, 0.7474], ["As", "4e", 0.3666, 0.6681, 0.073]], "relaxed_in": "r²SCAN", "starting_structure": "a calculated one from the Alexandria database"}, "ground_state": {"method": "r²SCAN", "program": "dft", "energy_above_hull_meV_per_atom": 108, "magnetic_order": "none"}, "notes_on_the_results": {"notes": ["The plasma frequency is 4.20 eV along b, 4.08 at 2° from the normal to the bc plane and 1.63 at 2° from c, with a root mean square of 3.51. On their own k-mesh, these sums have 0.19 states per eV and atom at the Fermi level.", "The resistivity times λ is 20.9 × 10⁻¹⁶ Ω m² along b, 22.7 at 2° from the normal to the bc plane and 92.0 at 2° from c, with a harmonic mean of 29.2."]}, "run_times": {"this_property": ["r²SCAN single point with band energies, 3 runs (10 atoms, 224 k-points): from 18 s to 32 s (both of those: bands at 320 k-points) on 16 vCPUs (Intel Xeon), summing to 74 s.", "BoltzTraP2, band interpolation and Boltzmann transport, 2 runs (10 atoms, 3 bands): 4 s (124 irreducible k-points) and 5 s (320 irreducible k-points) on 4 vCPUs (AMD EPYC).", "Together these used 20 vCPU-minutes."]}}